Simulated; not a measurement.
{"formula": "RbNiSbF6", "space_group": "P3", "property": "relaxed structure and formation energy", "method": {"name": "r²SCAN+U (U = 2.4 eV on Ni)", "program": "dft", "known_error": "On oxides and halides with a U in our tests, it missed measured formation enthalpies by 0.03 eV per atom and volumes by 1% on average. Its competing phases and elements may have used any of our builds. Put on one zero, their energies agreed within 0.13 meV per atom in nine of ten, but about one magnetic run in fifty ended in another state."}, "notes": ["A learned potential took the relaxation's first steps, and DFT finished it. No distortion of lower symmetry was looked for, except any that an order of spins or orbitals brings, so the crystal may be unstable against one.", "The values with spin–orbit coupling rest on a further run, with no atom moved and the spins started along c. All the others leave it out.", "The hull is built from a list of measured and predicted phases of these elements, in the same method. Most of those were relaxed by a learned potential and then loosely by DFT, which in a few left the potential's cell as it was.", "The energies of the metals with a U, and of O₂, F₂ and Cl₂, each have a shift that is fitted to measured formation enthalpies.", "In our tests on fluorides of Cr and Co, the method favoured the metal's higher valence by about 0.2 eV per metal atom, which bears on the energy above the hull.", "A label such as F1 counts that element's sites, in the structure's order.", "The formation energy is relative to bcc Rb, Ni's fitted energy, rhombohedral Sb and F₂'s fitted energy.", "Our list of phases has no other structure of this formula, so none was compared.", "In our tests on five chlorides and bromides, the gap in r²SCAN with a U was up to 1.5 eV too narrow. We have tested no fluoride, whose gap may be several eV too narrow.", "r²SCAN+U can choose the wrong magnetic order, or give one to a crystal that really has none."], "caution": "Some of these results are doubtful; see the notes after them.", "values": {"formation_energy_eV_per_atom": -2.517, "energy_above_hull_meV_per_atom": 88, "band_gap_eV": 4.29, "gap_is_direct": false, "least_direct_gap_eV": 4.32, "density_g_per_cm3": 4.1, "volume_Å3_per_atom": 17.08, "magnetic_order": "ferromagnetic", "kind_of_order_is_decided_in_this_method": false, "net_moment_μB_per_formula_unit": 2.0, "formation_energy_with_spin_orbit_eV_per_atom": -2.511, "band_gap_with_spin_orbit_eV": 4.26, "dimensions_of_bonding": 3, "is_polar": true, "nearest_neighbours_Å": {"Ni–F": 1.96, "Sb–F": 2.08, "Rb–F": 2.78}, "neighbours": {"Rb": "6 F (3 at 2.78 and 3 at 2.81 Å) [RbF₆ octahedron, angles 67 to 100°; 3 more F at 3.53 Å]", "Ni": "6 F (3 at 1.96 and 3 at 2.08 Å) [NiF₆ octahedron, angles 78 to 98°]", "Sb": "6 F (3 at 2.08 and 3 at 2.33 Å)", "F1": "1 Ni at 1.96 Å, 1 Sb at 2.33 Å (Ni–F–Sb 100°) and 1 Rb at 2.78 Å", "F2": "1 Sb at 2.08 Å, 1 Ni at 2.08 Å (Sb–F–Ni 104°) and 1 Rb at 2.81 Å"}, "shortest_distances_of_other_pairs_Å": {"Ni–Sb": 3.29}, "lowest_mixture_of_other_formulas": [{"formula": "RbSbF4", "space_group": "P2_1/m", "share_of_atoms": 0.667, "formation_energy_eV_per_atom": -2.753, "structure_is_by_analogy": true}, {"formula": "NiF2", "space_group": "P4_2/mnm", "share_of_atoms": 0.333, "formation_energy_eV_per_atom": -2.309, "structure_is_from": "the Materials Project"}], "energy_above_that_mixture_meV_per_atom": 88}, "structure": {"cell": {"a": 5.658, "c": 5.545}, "sites": [["Rb", "1a", 0, 0, 0], ["Ni", "1b", "1/3", "2/3", 0.4376], ["Sb", "1c", "2/3", "1/3", 0.5046], ["F", "3d", 0.0677, 0.3429, 0.6157], ["F", "3d", 0.4429, 0.4147, 0.2546]], "relaxed_in": "r²SCAN+U (U = 2.4 eV on Ni)", "before_relaxation": {"source": "a calculated one from the Alexandria database", "space_group": "P3", "cell": {"a": 5.747, "c": 5.56}, "sites": [["Rb", "1a", 0, 0, 0], ["Ni", "1b", "1/3", "2/3", 0.4464], ["Sb", "1c", "2/3", "1/3", 0.5015], ["F", "3d", 0.0577, 0.3521, 0.631], ["F", "3d", 0.4349, 0.4148, 0.254]]}}, "notes_on_the_results": {"notes": ["Another state ties with parallel spins, which are shown by convention.", "The lowest orders that were compared lie within 1 meV per magnetic atom of each other, so in this method the crystal would order only below about 10 K, if at all, unless other pairs of spins couple more strongly.", "Through its 6 F, Ni shares edges with 3 Sb. Through its 6 F, Sb shares edges with 3 Ni. That count leaves out Rb.", "The magnetic order is undecided, since the lowest states are too close to rank with confidence.", "The gap depends on the order: in r²SCAN+U and on the same k-points, another state, with opposed spins and no net moment, has a gap that is 0.09 eV wider.", "Occupations of the d shells' natural orbitals, out of 1 for each spin, with U = 2.4 eV on Ni: Ni, majority 1.00 × 5 and minority 1.00 × 3, 0.11 × 2.", "The band gap is indirect, from H to L. Both edges of the gap belong to the minority spin. The least direct gap within one spin lies at L."]}, "run_times": {"relaxation_and_ground_state": ["The learned potential PET-OMat, first guess at the structure, which DFT may not use (9 atoms): 12 s on 4 vCPUs (AMD EPYC).", "r²SCAN+U single point, 4 runs: from 10 s (9 atoms, 4×4×4 k-mesh, light settings) to 28 s (9 atoms, 4×4×4 k-mesh, spin-polarised) on 4 vCPUs (Intel Xeon), summing to 67 s.", "r²SCAN+U single point, 5 runs (spin-polarised): from 5 s (18 atoms, 32 k-points, light settings) to 56 s (18 atoms, 192 k-points) on 16 vCPUs, summing to 92 s.", "r²SCAN+U relaxation (9 atoms, 4×4×4 k-mesh, spin-polarised, 9 steps): 13 s on 16 vCPUs (Intel Xeon).", "r²SCAN+U single point with band energies, 3 runs (9 atoms, 384 k-points, spin-polarised): from 19 s (bands at 21 k-points) to 37 s (bands at 91 k-points) on 16 vCPUs (Intel Xeon), summing to 81 s.", "r²SCAN+U single point with band energies (9 atoms, 4×4×4 k-mesh, bands at 14 k-points, spin-polarised): 26 s on 4 vCPUs (Intel Xeon).", "r²SCAN+U+SOC single point with band energies (9 atoms, 4×4×4 k-mesh, bands at 14 k-points): 7 s on 16 vCPUs (AMD EPYC).", "Together these used 58 vCPU-minutes."]}}